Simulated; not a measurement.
{"formula": "Ce2CoIn8", "space_group": "P4/mmm", "property": "phonon-limited electrical resistivity", "method": {"name": "An attempt at harmonic phonons and their coupling to each spin's electrons by linear response in PBEsol, without spin–orbit coupling, and then at the Boltzmann equation with the spins held as they came out, whose result our own script scales to the converged plasma energies", "program": "dft"}, "notes": ["Magnons and disorder of the spins are left out. They add to the resistivity and mix the two spins' currents, the more so the nearer the ordering temperature is, which isn't calculated here. PBEsol treats the f electrons of Ce as ordinary band electrons, which is wrong where they are nearly localised. Spin–orbit coupling, which mixes the spins, is left out too, and may matter with Ce.", "These numbers are for spins that are held in order, which can itself make directions differ. If the real crystal orders only below 300 K, or not at all, then at 300 K its current isn't polarised, and any disordered moments may scatter more than the phonons do.", "It's in PBEsol since we don't run r²SCAN's linear response on magnets.", "The remaining notes are on the crystal's structure and ground state.", "r²SCAN leaves the 4f electron of trivalent Ce at the Fermi level, which can make an insulator a metal. A partly filled 4f shell has several states in r²SCAN, and a calculation can end in one that is up to 0.1 eV per atom above the lowest.", "r²SCAN can give a metal moments that are too large, or that the real one lacks, and can choose the wrong order."], "caution": "Some of these results are doubtful; see the notes after them.", "values": {"resistivity_300K_microohm_cm": null}, "structure": {"cell": {"a": 4.657, "c": 12.237}, "sites": [["Ce", "2g", 0, 0, 0.3044], ["Co", "1a", 0, 0, 0], ["In", "2e", 0, 0.5, 0.5], ["In", "2h", 0.5, 0.5, 0.3064], ["In", "4i", 0, 0.5, 0.1174]], "relaxed_in": "r²SCAN", "starting_structure": "a measured one from the Crystallography Open Database"}, "ground_state": {"method": "r²SCAN", "program": "dft", "energy_above_hull_meV_per_atom": 0, "magnetic_order": "antiferromagnetic"}, "notes_on_the_results": {"notes": ["No value is given. PBEsol loses or turns 61% of its moments, so the response would be of another state than the ground state's. Either state may be the real one.", "Its moments change by 100% with the smearing and k-points of the linear response, so they are too fragile for it. The run's numbers follow all the same. They may be far off.", "The DFT code relaxed the crystal again in PBEsol, starting from the ground state's magnetic order, where its volume is 4.8% smaller. The moments within its atoms' spheres are 60% below the ground state's. Linear response gave its harmonic phonons and their coupling to each spin's electrons, on a mesh that stands for a supercell 12 Å wide.", "With the spins held as they came out, the Boltzmann equation gives a perfect crystal 27.4 μΩ cm from phonons at 300 K, as the inverse of its mean conductivity. It is 21.3 in the plane of a and b, and 63.7 along c. The mean free path, weighted by the current, is 6.41 nm.", "Carriers, in PBEsol: those of each spin have a plasma energy of 1.95 eV and 0.68 states per eV per atom, with λ = 0.15 and λ_tr = 0.18. λ_tr counts each collision by how much it turns the current.", "The two spins conduct alike along every direction, so the current isn't polarised.", "By Drude's formula, the resistivity is scaled from the plasma energies on the Fermi surface's mesh to the converged ones. On half as many points along each axis of that mesh, it differs by up to 6%. For any spin that carries much of the current, the full mesh's density of states is within 3% of the converged one. The phonons' own mesh wasn't refined. At q = (0, 0, 0.5), q = (0.25, 0.25, 0.5) and q = (0.5, 0, 0.5) in the reciprocal axes of the cell that is given, where a distortion would double the magnetic cell, the phonons are merely interpolated, so an instability there could be missed."], "on_the_method": {"known_error": "It leaves out magnons and disorder of the spins, and in our tests it gave 0.24 to 0.79 times the measured resistivities of seven magnets that are ordered at 300 K, and Fe's current a polarisation of 21%, against 77% measured in a film (arXiv:2412.20531), but no crystal in those tests has f electrons among its bands. Those runs had passed the checks that this one failed."}}, "run_times": {"this_property": ["PBEsol single point (22 atoms, 16 k-points, spin-polarised): 20 s on 4 vCPUs (Intel Xeon).", "PBEsol single point (22 atoms, 192 k-points, spin-polarised): 14 s on 16 vCPUs (Intel Xeon).", "PBEsol relaxation (22 atoms, 72 k-points, spin-polarised, 5 steps): 31 s on 16 vCPUs (Intel Xeon).", "PBEsol DFPT electron–phonon coupling with its ground state and Boltzmann resistivity (22 atoms, 108 k-points, 4-point q-mesh, 2,048-point fine k- and q-mesh, spin-polarised): 15 h on 60 vCPUs (Intel Xeon).", "Together these used 882 vCPU-hours."]}}